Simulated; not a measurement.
{"formula": "Ta6W2Mo", "space_group": "C2/m", "property": "electric field gradients and quadrupole couplings", "method": {"name": "r²SCAN", "program": "dft", "known_error": "In our tests on 74 crystals, 83 quadrupole couplings of various elements lay typically 10% from the measured ones, and within 25% four times in five, though small ones can be far off."}, "notes": ["The gradients are for atoms at rest. Vzz is the tensor's principal value of largest size. A coupling is the size of eQVzz/h, for the isotope's tabulated quadrupole moment Q (Stone, IAEA, INDC(NDS)-0833, 2021). A site's number counts its element's sites in the structure's order.", "Spin–orbit coupling is left out, which can move the gradients at and beside Ta and W. In our tests it moved some heavy elements' by next to nothing, and Bi's in Bi₂Se₃ by over half.", "We haven't compared a gradient at W with measurement, so the known error doesn't cover it."], "caution": "Some of these results are doubtful; see the notes after them.", "values": {"sites": {"Ta1": {"Vzz_1e21_V_per_m2": 3.96, "asymmetry": 0.19, "isotope": "181Ta", "quadrupole_coupling_size_MHz": 304, "highest_NQR_line_MHz": 64.9}, "Ta2": {"Vzz_1e21_V_per_m2": 5.69, "asymmetry": 0.56, "isotope": "181Ta", "quadrupole_coupling_size_MHz": 436, "highest_NQR_line_MHz": 90.4}, "Ta3": {"Vzz_1e21_V_per_m2": -4.98, "asymmetry": 0.52, "isotope": "181Ta", "quadrupole_coupling_size_MHz": 382, "highest_NQR_line_MHz": 79.4}, "W": {"Vzz_1e21_V_per_m2": 2.26, "asymmetry": 0.1}, "Mo": {"Vzz_1e21_V_per_m2": -3.39, "asymmetry": 0.01, "Vzz_axis": "at 81° to its shortest bond (to Ta)", "isotope": "95Mo", "quadrupole_coupling_size_MHz": 1.8, "highest_NQR_line_MHz": 0.54}}}, "structure": {"cell": {"a": 10.229, "b": 3.245, "c": 9.778, "beta": 107.54}, "sites": [["Ta", "4i", 0.0085, 0, 0.3326], ["Ta", "4i", 0.3308, 0, 0.4371], ["Ta", "4i", 0.336, 0, 0.1109], ["W", "4i", 0.3333, 0, 0.7832], ["Mo", "2a", 0, 0, 0]], "relaxed_in": "r²SCAN", "starting_structure": "a calculated one from the Alexandria database"}, "ground_state": {"method": "r²SCAN", "program": "dft", "energy_above_hull_meV_per_atom": 41, "magnetic_order": "none"}, "notes_on_the_results": {"notes": ["By Löwdin's projections, Mo's d orbitals hold 5.36 electrons, and dxy + dx²−y² − (dxz + dyz)/2 − dz² is +0.08, with z along the axis of Vzz. These counts move charge from anions to cations, so they compare only between sites with like neighbours, and to about 0.03 electron. A positive imbalance makes Vzz more positive, but uneven p orbitals, which aren't counted, often outweigh it.", "At Ta1, Ta2, Ta3 and W, a coarser mesh of k-points may change the gradient by up to a quarter, or by 0.04 × 10²¹ V/m² where it is small."]}, "run_times": {"this_property": ["r²SCAN single point with electric field gradients, 2 runs (9 atoms): 19 s (1,458 k-points) and 27 s (2,625 k-points) on 16 vCPUs (AMD EPYC).", "r²SCAN single point (9 atoms, 576 k-points): 14 s on 16 vCPUs (AMD EPYC).", "Together these used 16 vCPU-minutes."]}}